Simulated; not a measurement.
{"formula": "RbNaMgBr4", "space_group": "P2_1/m", "property": "refractive index and optical absorption", "method": {"name": "r²SCAN+rVV10 by independent particles, moved to HSE06's gap, without excitons, local fields, phonons or spin–orbit coupling", "program": "dft", "known_error": "In our tests on 54 crystals with direct gaps over 1.2 eV, it missed the refractive index measured below the gap by 3% on average, while Abbe numbers were about a quarter too high, and absorption near the edge was often only half the measured."}, "notes": ["The onsets rest on HSE06's gap, which is too narrow in such halides, and leave out excitons, which lower a real edge and so take back part of that error. In our tests on five, that gap lay from 1.5 eV under the measured edge of absorption to 0.3 above it.", "The remaining notes are on the crystal's structure and ground state.", "The gap of a halide in r²SCAN+rVV10 is typically 25 to 35% too narrow, by our tests."], "caution": "Some of these results are doubtful; see the notes after them.", "structure": {"cell": {"a": 7.08, "b": 7.379, "c": 9.056, "beta": 107.18}, "sites": [["Rb", "2e", 0.2358, 0.25, 0.0537], ["Na", "2e", 0.2201, 0.25, 0.5556], ["Mg", "2e", 0.7681, 0.25, 0.6713], ["Br", "2e", 0.5366, 0.25, 0.4093], ["Br", "2e", 0.586, 0.25, 0.866], ["Br", "4f", -0.0102, 0.4952, 0.2803]], "relaxed_in": "r²SCAN+rVV10", "starting_structure": "a calculated one from the Alexandria database"}, "values": {"refractive_index_at_long_wavelengths": 1.68, "electronic_permittivity": 2.81, "refractive_index_at_589_nm": 1.7, "refractive_index_at_589_nm_by_polarisation": {"along b": 1.7, "at 5° from a": 1.7, "nearly perpendicular to the ab plane": 1.71}, "birefringence_at_long_wavelengths": 0.011, "birefringence_at_589_nm": 0.011, "abbe_number": 37, "onset_of_direct_absorption_at_1_per_μm_eV": 5.33, "onset_above_band_gap_eV": 0.1, "onset_of_direct_absorption_at_10_per_μm_eV": 6.29, "direct_absorption_at_589_nm_per_μm": 0, "efficiency_of_an_ideal_solar_cell_0.5_μm_thick_by_direct_absorption_percent": 0.0}, "ground_state": {"method": "r²SCAN+rVV10", "program": "dft", "energy_above_hull_meV_per_atom": 59, "magnetic_order": "none"}, "notes_on_the_results": {"notes": ["Every transition is moved up by 0.55 eV, which makes the least direct gap 5.24 eV, as in HSE06. That is also its band gap, to within 0.02 eV.", "The transition across r²SCAN+rVV10's least direct gap, at Γ, is allowed: its Kane energy 2|p|²/m is 2.59 eV, as a mean over polarisations.", "Some polarisation reaches 1 per μm at 5.25 eV, and at 5.75 eV all of them do, a spread of 0.50 eV. The first polarisation lies along b and the last nearly perpendicular to the ab plane, 90° apart.", "Up to 12 eV, the mean ε₂, smoothed by 0.1 eV, has a peak of 4.7 at 9.2 eV.", "Spin–orbit coupling, which is left out, narrows the band gap by 0.07 eV, and may move the onsets by as much."]}, "run_times": {"this_property": ["HSE06 single point with band energies (14 atoms, 18 k-points, bands at 6 k-points): 26 s on 16 vCPUs (Intel Xeon).", "r²SCAN+rVV10 single point with independent-particle optics (14 atoms, 36 k-points, 135 bands, k·p interpolation between the k-points): 2.2 min on 4 vCPUs (Intel Xeon).", "r²SCAN+rVV10 single point with independent-particle optics (14 atoms, 36 k-points, 1 k-point for the optics, 43 empty bands): 38 s on 4 vCPUs (Intel Xeon).", "Together these used 18 vCPU-minutes."]}}